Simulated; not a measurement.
{"material": "amorphous Zn₄₀B₂₄Ge₁₈Si₁₈ oxide", "nominal_atomic_percent": {"B": 9.68, "Ge": 7.26, "O": 59.68, "Si": 7.26, "Zn": 16.13}, "how_its_cells_were_made": "The learned potential PET-MAD-S 1.6 cooled 6 melts of about 99 atoms (starting temperature 3000 to 3800 K) at 82 to 110 K/ps, with its pressure corrected to DFT's, to 45% of their starting temperature, and then to 300 K in a few ps. VASP, in r²SCAN+rVV10 without spin, then relaxed each glass's atoms and volume at 0 K. Springs kept the hot anions from pairing. So fast a quench leaves more disorder than a real glass has, and the composition may really crystallise or unmix.", "cell": "Number 5 of 6. One cell's values scatter about the glass's.", "atoms_in_the_cell": {"B": 10, "Ge": 7, "O": 59, "Si": 7, "Zn": 16}, "structure": {"method": "A learned potential's quench, last relaxed in r²SCAN+rVV10 by our DFT code.", "cubic_cell_side_angstrom": 10.634, "positions_angstrom": {"B": [[3.02, 6.61, 9.8], [2.72, 4.17, 9.78], [9.69, 6.34, 9.01], [0.42, 4.81, 3.08], [6.87, 1.7, 10.58], [5.85, 9.27, 0.57], [4.22, 10.44, 9.62], [1.69, 10.5, 8.82], [9.67, 2.04, 1.23], [0.71, 0.24, 0.57]], "Ge": [[7.98, 2.05, 3.69], [8.87, 3.08, 6.55], [1.07, 7.92, 7.57], [5.33, 3.66, 9.05], [3.77, 1.18, 4.68], [7.99, 8.17, 7.38], [1.17, 1.07, 6.26]], "O": [[0.04, 8.0, 6.08], [5.68, 8.85, 4.48], [6.14, 9.34, 1.95], [9.64, 2.86, 0.17], [3.66, 5.91, 2.47], [8.47, 6.81, 8.56], [0.86, 0.62, 9.88], [8.9, 2.46, 2.29], [2.73, 7.5, 7.18], [8.68, 9.38, 8.46], [2.12, 0.64, 4.82], [1.38, 9.86, 1.15], [1.42, 7.23, 2.42], [3.86, 2.91, 4.8], [2.32, 4.46, 0.58], [7.22, 3.76, 6.38], [9.09, 2.35, 4.98], [4.65, 0.52, 6.06], [4.97, 0.48, 8.74], [10.44, 0.92, 1.38], [6.67, 2.62, 9.54], [0.9, 9.33, 8.5], [4.37, 3.49, 2.09], [6.3, 1.92, 1.18], [6.23, 8.11, 7.47], [9.63, 4.63, 6.95], [0.23, 6.54, 8.26], [9.39, 2.08, 7.9], [4.76, 10.02, 0.2], [2.92, 7.21, 4.65], [10.34, 5.0, 1.97], [4.73, 5.85, 5.94], [4.98, 2.8, 7.45], [10.43, 0.03, 6.09], [2.21, 5.14, 6.21], [4.07, 7.45, 10.04], [1.84, 7.1, 10.31], [7.66, 0.63, 10.33], [6.03, 5.23, 8.73], [0.87, 2.77, 6.17], [7.89, 6.72, 6.05], [1.78, 4.16, 3.02], [2.93, 10.08, 9.48], [9.16, 8.75, 1.32], [4.49, 0.33, 3.33], [6.57, 8.48, 10.4], [1.99, 0.76, 7.75], [1.56, 3.65, 9.09], [3.88, 3.28, 9.88], [6.9, 0.87, 6.99], [0.09, 5.06, 4.35], [6.83, 4.52, 1.31], [7.5, 0.38, 3.77], [3.74, 8.53, 2.56], [3.15, 5.41, 9.15], [6.51, 3.05, 3.56], [8.34, 9.2, 5.9], [9.73, 5.63, 10.14], [9.9, 9.25, 3.83]], "Si": [[6.0, 3.33, 1.97], [2.88, 7.21, 3.05], [3.17, 6.39, 6.03], [5.36, 1.2, 7.36], [4.99, 9.43, 3.13], [9.9, 9.33, 5.41], [3.09, 4.46, 2.0]], "Zn": [[5.36, 3.86, 5.69], [5.71, 7.18, 9.16], [0.75, 5.84, 0.58], [8.68, 4.53, 0.84], [0.22, 8.69, 2.23], [6.74, 10.3, 5.43], [9.58, 6.01, 5.44], [0.94, 4.48, 7.51], [2.75, 8.74, 0.38], [8.22, 0.65, 8.44], [8.26, 9.71, 2.61], [8.43, 9.13, 10.32], [0.14, 2.42, 9.32], [1.98, 3.72, 4.92], [7.51, 5.33, 7.48], [5.97, 7.31, 5.64]]}}, "density": {"method": "The volume that VASP's r²SCAN+rVV10 gave after the learned potential's quench.", "known_error": "It was 4% from the measured density (root mean square) in 45 oxide glasses and dense films.", "g_per_cm3": 3.87}, "thermal_conductivity": {"method": "Calculated by the harmonic theory of Allen and Feldman, in r²SCAN+rVV10 without spin, by our plane-wave PAW DFT code. That relaxed the cell's atoms again at its volume, to 0.003 eV/Å, and found its force constants by perturbation theory, at 500 eV and Γ. They were interpolated to 4×4×4 wavevectors, with the long-ranged forces of the Born charges. A mode's diffusivity sums its couplings to the others by the heat flux, and we gave that sum's delta function a Gaussian's standard deviation of 1.3 meV, which is four spacings of the lower half of the modes. The modes have Bose–Einstein statistics, and the structure is frozen at every temperature. Anharmonicity, the long free paths of sound waves, any electrons' heat and a film's interfaces are left out.", "known_error": "It usually reads low, and it failed its check on films. For about 55 bulk oxide glasses at room temperature, it gave a median 0.8 of the measured value, and 0.65 to 1.1 for eight in ten. About a quarter of those were measured as diffusivities, which we multiplied by our own heat capacities. For 19 oxide and nitride films the median was 0.8 too, but that range was 0.5 to 1.6, and it predicted the changes between one laboratory's films no better than assuming none. In–Zn and In–Ga–Zn oxides read 0.45 to 0.75, and no oxide of Hf or Zr could be checked. Other temperatures are nearly unchecked, and the cold values can be much lower still, as Si₃N₄'s was at 100 K.", "at_300_k_w_per_m_k": 0.64, "along_x_y_and_z_at_300_k_w_per_m_k": [0.647, 0.578, 0.696], "by_temperature_w_per_m_k": {"100 K": 0.386, "150 K": 0.495, "200 K": 0.562, "250 K": 0.608, "300 K": 0.64, "400 K": 0.684, "500 K": 0.71, "600 K": 0.727}}, "dielectric_response": {"method": "Perturbation theory in r²SCAN+rVV10 by our DFT code, on a shifted 2×2×2 mesh, with the ions' part from the harmonic modes at Γ. One soft mode can dominate that part in a cell.", "known_error": "These weren't themselves checked against measurements. In 356 oxide cells both constants were a median 2% above those of a method in VASP, whose static constant erred by about 25% against measured oxides. That one was 1.6 to 1.8 times too high for five of nine films with much La or Zr, and only 0.4 to 0.6 of the four highest measured constants, those of Nb₂O₅, SrTa₂O₆, LaLuO₃ and a bismuth borate.", "electronic_dielectric_constant": 2.91, "static_dielectric_constant": 7.76, "mean_born_charges_e": {"B": 2.37, "Ge": 3.3, "O": -1.76, "Si": 3.33, "Zn": 2.11}}, "run_times": ["r²SCAN+rVV10 relaxation, perturbation theory with a field and Allen–Feldman sums in our DFT code (99 atoms): 457 s on 16 vCPUs (AMD EPYC)."]}